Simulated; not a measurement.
{"formula": "CaH2", "space_group": "P6_3/mmc", "property": "orbital make-up of the electronic states", "method": {"name": "r²SCAN, with Löwdin's projections of the states", "program": "our DFT code", "known_error": "In our tests on 61 crystals, our DFT code and VASP agreed within 0.05 eV on a centre and 1 point on a share nine times in ten, but another choice of orbitals often changes a share by 10 to 60% of itself, and typically moves a centre by 0.1 eV, or by 0.3 for an early metal's d and 0.7 for a metal's p."}, "notes": ["Our DFT code projects the states on free atoms' orbitals, made orthogonal by Löwdin's method, and our own script averages over energy, so counts and shares are approximate.", "A shell's centre is the mean energy of the middle 80% of its filled states, over all its element's atoms, and its marks are the means around their 10% and 90% points. Its count includes its share of the bonds, so a formally empty shell has one too.", "Energies are from the valence-band top, and states are counted down to −12 eV. A shell may have gaps between its marks, so its centre is a mean and needn't be a level. Weight in a distant band can pull a mark far out, and the centre too.", "The shares of the highest filled and the lowest empty state are means over any states that are degenerate with them. Those within 0.3 eV can differ, since a flatter band nearby can outweigh that state.", "The rest of the states lies in shells that aren't named, such as most elements' outer s, or in no orbital, as between the atoms. Most metals' empty p shells aren't projected on, so their neighbours' counts and shares take in part of that weight.", "The empty d shell of Ca is projected on for the shares, and not for the counts.", "The d shell of Ca is wide enough to take in part of the neighbours' states, so its weight in the filled states can be too high.", "The remaining notes are on the crystal's structure and ground state.", "A real form can lie above another if it is made at high pressure or temperature. DFT can also misrank two forms, as r²SCAN puts rutile above anatase, and hcp Co above bcc.", "The gap in r²SCAN is typically 20 to 30% too narrow, by our tests."], "values": {"filled_shells": {"H 1s": {"electrons_per_atom": 1.6, "centre_eV": -3.71, "lower_mark_eV": -5.5, "upper_mark_eV": -2.2}}, "shares_within_0.3_eV_of_the_valence_band_top_percent": {"H 1s": 93, "Ca 3d": 6, "the rest": 1}, "shares_within_0.3_eV_of_the_conduction_band_bottom_percent": {"Ca 3d": 78, "H 1s": 1, "the rest": 20}, "shares_of_the_highest_filled_state_percent": {"H 1s": 99, "the rest": 1}, "shares_of_the_lowest_empty_state_percent": {"Ca 3d": 78, "the rest": 22}}, "structure": {"cell": {"a": 3.798, "c": 5.334}, "sites": [["Ca", "2c", "1/3", "2/3", 0.25], ["H", "2a", 0, 0, 0], ["H", "2d", "1/3", "2/3", 0.75]], "relaxed_in": "r²SCAN", "starting_structure": "a calculated one from the Materials Project"}, "ground_state": {"method": "r²SCAN", "program": "our DFT code", "energy_above_hull_meV_per_atom": 61, "magnetic_order": "none"}, "notes_on_the_results": {"notes": ["The remaining notes are on the crystal's structure and ground state.", "The crystal's relaxation began in space group Cmcm with 6 atoms in the primitive cell, and ended within 0.03 Å of the higher symmetry of space group P6_3/mmc.", "The crystal lies 61 meV per atom above another structure of this formula, a measured one (COD 4103660) in space group Pnma."]}, "run_times": {"this_property": ["Our DFT code, r²SCAN single point with density of states, 2 runs (6 atoms, 320 k-points, 3,179-point k-mesh for the density of states): 5 to 7 s each on 16 vCPUs (AMD EPYC).", "Of these, the runs added for the analysis of the shells (methods run: r²SCAN) used 1.9 vCPU-minutes.", "Of these, the runs added for the analysis of the band edges (methods run: r²SCAN) used 80 vCPU-seconds.", "A calculation may also rest on runs that weren't added for it."]}}